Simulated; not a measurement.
{"formula": "CaZnGe2O6", "space_group": "C2/c", "property": "Seebeck coefficient against doping and temperature", "of": {"carriers": "electrons"}, "method": {"name": "Boltzmann equation at a constant relaxation time, on r²SCAN's bands with spin–orbit coupling", "program": "The DFT code and BoltzTraP2 26.3.1"}, "notes": ["BoltzTraP2 interpolated the bands from 210 k-points that symmetry leaves distinct, and misses further points near the edges by about 2 meV.", "Each mass is that of one parabolic band with as many electrons and the same conductivity or Seebeck coefficient.", "The values without an axis are for grains of all orientations side by side. In so low a symmetry the axes are the conductivity's principal ones, which are found anew at each doping and temperature.", "While one sign of carrier conducts, the coefficient depends on how the relaxation time changes with energy, and not on its length. The second set of values has scattering in proportion to the density of states, which in doped crystals missed measurements by more, nearly always falling short, and sometimes had the wrong sign.", "The highest power factor is sought among the dopings of 10¹⁷ to 10²¹ per cm³ that give the coefficient the carriers' own sign, and leave the Fermi level within 0.5 eV of the gap.", "Doping only moves the Fermi level in the static crystal's bands, which is crude at 10²¹ per cm³. Phonon drag and polarons are left out, and whether the crystal can be so doped or so heated isn't calculated.", "The remaining notes are on the crystal's structure and ground state.", "The gap in r²SCAN is typically 20 to 30% too narrow, by our tests."], "caution": "Some of these results are doubtful; see the notes after them.", "structure": {"cell": {"a": 10.173, "b": 8.958, "c": 5.434, "beta": 105.26}, "sites": [["Ca", "4e", 0, 0.1956, 0.25], ["Zn", "4e", 0, 0.5916, 0.25], ["Ge", "8f", 0.2157, 0.0986, 0.7732], ["O", "8f", 0.1085, 0.4076, 0.1343], ["O", "8f", 0.1372, 0.2631, 0.6564], ["O", "8f", 0.1413, 0.0294, 0.0153]], "relaxed_in": "r²SCAN", "starting_structure": "a measured one from the Crystallography Open Database"}, "values": {"net_doping_per_cm3": [1e+18, 1e+19, 1e+20, 1e+21], "seebeck_coefficient_microvolt_per_K": {"300 K": [-362, -176, -51, null], "600 K": [-452, -258, -96, null], "900 K": [-506, -310, -134, null]}, "seebeck_coefficient_with_scattering_by_density_of_states_microvolt_per_K": {"300 K": [-312, -135, -30, null], "600 K": [-402, -211, -62, null], "900 K": [-454, -260, -92, null]}, "seebeck_coefficient_by_axis_microvolt_per_K": {"best conducting": {"300 K": [-362, -176, -51, null], "600 K": [-452, -258, -96, null], "900 K": [-506, -310, -134, null]}, "second": {"300 K": [-362, -176, -51, null], "600 K": [-452, -258, -97, null], "900 K": [-506, -310, -134, null]}, "third": {"300 K": [-362, -175, -51, null], "600 K": [-452, -258, -96, null], "900 K": [-506, -310, -134, null]}}, "conductivity_over_relaxation_time_1e18_per_ohm_m_s": {"300 K": [0.077, 0.76, 7.1, null], "600 K": [0.075, 0.74, 7.0, null], "900 K": [0.072, 0.72, 6.9, null]}, "conductivity_over_relaxation_time_by_axis_1e18_per_ohm_m_s": {"best conducting": {"300 K": [0.08, 0.79, 7.4, null], "600 K": [0.077, 0.77, 7.2, null], "900 K": [0.075, 0.74, 7.1, null]}, "second": {"300 K": [0.078, 0.77, 7.2, null], "600 K": [0.075, 0.75, 7.1, null], "900 K": [0.073, 0.73, 6.9, null]}, "third": {"300 K": [0.074, 0.73, 6.8, null], "600 K": [0.071, 0.71, 6.7, null], "900 K": [0.069, 0.69, 6.5, null]}}, "fermi_level_above_the_conduction_band_bottom_eV": {"300 K": [-0.04, 0.03, 0.21, null], "600 K": [-0.14, -0.01, 0.2, null], "900 K": [-0.26, -0.08, 0.18, null]}, "conductivity_mass_in_electron_masses": {"300 K": [0.37, 0.37, 0.4, null], "600 K": [0.38, 0.38, 0.4, null], "900 K": [0.39, 0.39, 0.41, null]}, "seebeck_mass_in_electron_masses": {"300 K": [0.36, 0.36, 0.37, null], "600 K": [0.36, 0.36, 0.37, null], "900 K": [0.37, 0.37, 0.37, null]}, "highest_power_factor_over_relaxation_time_1e10_W_per_m_K2_s": {"300 K": 2.5, "600 K": 6.8, "900 K": 12}, "doping_at_that_power_factor_per_cm3": {"300 K": 2e+19, "600 K": 5e+19, "900 K": 1e+20}, "seebeck_coefficient_at_that_power_factor_microvolt_per_K": {"300 K": -130, "600 K": -135, "900 K": -134}, "gap_of_these_bands_eV": 3.29}, "ground_state": {"method": "r²SCAN", "program": "dft", "energy_above_hull_meV_per_atom": 10, "magnetic_order": "none"}, "notes_on_the_results": {"notes": ["The bands have a gap of 3.29 eV, against a gap of 3.29 eV without spin–orbit coupling.", "Within 0.3 eV of their bottom, the conduction bands have minima at Γ (one valley).", "A null Seebeck coefficient at one doping is where the Fermi level would lie over 0.5 eV beyond the gap, which wasn't calculated."], "on_the_method": {"known_error": "In our only tests with gaps over 1 eV in r²SCAN, on three oxides and TiCoSb, whose gaps reach 2.2 eV, it fell short of all 14 measured coefficients, typically by a third."}}, "run_times": {"this_property": ["r²SCAN+SOC single point with band energies, 3 runs (20 atoms, 45 k-points): from 20 s (bands at 46 k-points) to 58 s (bands at 149 k-points) on 16 vCPUs (AMD EPYC), summing to 1.8 min.", "BoltzTraP2, band interpolation and Boltzmann transport (20 atoms, 11 bands, 210 irreducible k-points): 6 s on 4 vCPUs (AMD EPYC).", "BoltzTraP2, band interpolation and search for valleys (20 atoms, 11 bands, 210 irreducible k-points): 3 s on 4 vCPUs (AMD EPYC).", "Together these used 29 vCPU-minutes."]}}